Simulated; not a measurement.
{"formula": "Eu2Zn2GeSi", "space_group": "P-6m2", "property": "magnetic ground state among collinear orders", "method": {"name": "r²SCAN", "program": "dft", "known_error": "On compounds whose moments are Eu's in our tests, it told rightly whether a magnet has a net moment or is an antiferromagnet in 40 of 65, gave a net moment to 25 of the 51 antiferromagnets, and gave moments to all 6 that have no magnetic order. Its competing phases and elements may have used any of our builds. Put on one zero, their energies agreed within 0.13 meV per atom in nine of ten, but about one magnetic run in fifty ended in another state."}, "notes": ["The moments are spins alone, and a site's is that within a sphere whose radius is about 0.4 of its atom's shortest bond.", "The polarisation is averaged over about 0.1 eV.", "Eu's filled 4f levels lie too high, and can add states of one spin at the Fermi level, so the polarisation may be far too large.", "r²SCAN puts Eu's filled 4f levels too high, which narrows the gap of a compound of divalent Eu or closes it, and its volume can be 5% too small.", "r²SCAN can choose the wrong magnetic order in a metal."], "caution": "Some of these results are doubtful; see the notes after them.", "values": {"magnetic_order": "ferromagnetic", "kind_of_order_is_decided_in_this_method": true, "net_moment_μB_per_formula_unit": 14.06, "magnetisation_T": 1.22, "site_moments_μB": {"Eu": 6.81, "Ge": -0.06, "Si": -0.07}, "spin_polarisation_at_fermi_level_percent": 93, "list_of_orders": [{"order": "parallel spins", "energy_meV_per_magnetic_atom": 0}, {"order": "spins opposed in none of the Eu–Eu pairs at 4.24 Å, none at 4.27 Å and all at 4.33 Å", "energy_meV_per_magnetic_atom": 17.4}, {"order": "spins opposed in none of the Eu–Eu pairs at 4.24 Å, all at 4.27 Å and none at 4.33 Å", "energy_meV_per_magnetic_atom": 23}, {"order": "spins opposed in 2/3 of the Eu–Eu pairs at 4.24 Å, none at 4.27 Å and none at 4.33 Å", "energy_meV_per_magnetic_atom": 35}]}, "structure": {"cell": {"a": 4.244, "c": 8.603}, "sites": [["Eu", "2g", 0, 0, 0.2482], ["Zn", "1c", "1/3", "2/3", 0], ["Zn", "1f", "2/3", "1/3", 0.5], ["Ge", "1d", "1/3", "2/3", 0.5], ["Si", "1e", "2/3", "1/3", 0]], "relaxed_in": "r²SCAN", "starting_structure": "a calculated one from the Open Quantum Materials Database"}, "ground_state": {"method": "r²SCAN", "program": "dft", "energy_above_hull_meV_per_atom": 1}, "notes_on_the_results": {"notes": ["By their coarse meshes of k-points, the list's energies can be several meV off.", "This is the lowest state found from eight collinear starts. The list's distances and energies, per Eu, are from rougher runs with fewer k-points, on the structure relaxed from parallel spins. With the two compared states relaxed and with the full k-points, the best other state of short period (spins opposed in 2/3 of the pairs at 4.24 Å, none at 4.27 Å and none at 4.33 Å) lies 35 meV per Eu higher. An order that turns over less often, as with two layers up and two down, or unevenly, as with one spin in four, lies closer to parallel spins, at +18.1 meV per Eu with the full k-points, but isn't counted as the best other state. At least one more order whose period is longer than the shortest in its direction lies closer too, and isn't counted either. The list leaves out further states, from +37 up."]}}